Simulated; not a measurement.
{"formula": "Y2CuO4", "space_group": "I4/mmm", "property": "relaxed structure and formation energy", "method": {"name": "r²SCAN+U (U = 3 eV on Cu)", "program": "dft", "known_error": "On oxides, oxysalts and halides of mono- and divalent Cu in our tests, each left out of the fit of its elements' energies, it missed measured formation enthalpies by 0.02 eV per atom on average. Its competing phases and elements may have used one too. Put on one zero, their energies agreed within 0.13 meV per atom in nine of ten, but about one magnetic run in fifty ended in another state."}, "notes": ["A learned potential took the relaxation's first steps, and DFT finished it. No distortion of lower symmetry was looked for, except any that an order of spins or orbitals brings, so the crystal may be unstable against one.", "The hull is built from a list of measured and predicted phases of these elements, in the same method. Most of those were relaxed by a learned potential and then loosely by DFT, which in a few left the potential's cell as it was.", "The energies of the metals with a U, and of O₂, F₂ and Cl₂, each have a shift that is fitted to measured formation enthalpies.", "A label such as O1 counts that element's sites, in the structure's order.", "The formation energy is relative to hcp Y (ferromagnetic in r²SCAN+U, unlike the real metal; the moments lower it by about 40 meV per atom), Cu's fitted energy and O₂'s fitted energy.", "The relaxed crystal is itself among the listed phases, one from the Materials Project.", "Its gap is called direct or indirect in the zone of the magnetic cell, which is twice as large as the crystal's primitive cell and folds its bands.", "In our tests on ten oxides and oxychlorides of divalent Cu, the gap in r²SCAN with a U missed measured ones by 0.4 eV on average, and was from 1.0 too narrow to 0.4 too wide.", "r²SCAN+U can choose the wrong magnetic order, or give one to a crystal that really has none."], "caution": "Some of these results are doubtful; see the notes after them.", "structure": {"cell": {"a": 3.854, "c": 11.607}, "sites": [["Y", "4e", 0, 0, 0.3488], ["Cu", "2a", 0, 0, 0], ["O", "4c", 0, 0.5, 0], ["O", "4d", 0, 0.5, 0.25]], "relaxed_in": "r²SCAN+U (U = 3 eV on Cu)", "before_relaxation": {"source": "a calculated one from the Open Quantum Materials Database", "space_group": "I4/mmm", "cell": {"a": 3.848, "c": 11.616}, "sites": [["Y", "4e", 0, 0, 0.3492], ["Cu", "2a", 0, 0, 0], ["O", "4c", 0, 0.5, 0], ["O", "4d", 0, 0.5, 0.25]]}}, "values": {"formation_energy_eV_per_atom": -3.024, "energy_above_hull_meV_per_atom": 37, "band_gap_eV": 1.03, "gap_is_direct": false, "least_direct_gap_eV": 1.55, "density_g_per_cm3": 5.88, "volume_Å3_per_atom": 12.31, "magnetic_order": "antiferromagnetic", "kind_of_order_is_decided_in_this_method": true, "net_moment_μB_per_formula_unit": 0.0, "dimensions_of_bonding": 3, "is_polar": false, "nearest_neighbours_Å": {"Cu–O": 1.93, "Y–O": 2.24}, "neighbours": {"Y": "8 O (4 at 2.24 and 4 at 2.61 Å) [YO₈ cube]", "Cu": "4 O at 1.93 Å [CuO₄ square]", "O1": "2 Cu at 1.93 Å (180° apart) and 4 Y at 2.61 Å", "O2": "4 Y at 2.24 Å"}, "shortest_distances_of_other_pairs_Å": {"Y–Cu": 3.24, "Y–Y": 3.51, "Cu–Cu": 3.85}, "lowest_mixture_of_other_formulas": [{"formula": "Y2O3", "space_group": "Ia-3", "share_of_atoms": 0.714, "formation_energy_eV_per_atom": -3.96, "structure_is_from": "the Materials Project"}, {"formula": "CuO", "space_group": "C2/c", "share_of_atoms": 0.286, "formation_energy_eV_per_atom": -0.813, "structure_is_from": "the Materials Project"}], "energy_above_that_mixture_meV_per_atom": 37}, "notes_on_the_results": {"notes": ["Another structure of this formula, one from the Materials Project in space group Cmce, lies 14 meV per atom below the crystal. That structure has a formation energy of −3.038 eV per atom and 12.6 Å³ per atom, and is listed with 14 atoms in its primitive cell. On its own mesh of k-points, that structure's gap is 1.4 eV in r²SCAN+U (a full calculation may find another magnetic order, and a gap that differs by about 1 eV).", "Occupations of the d shells' natural orbitals, out of 1 for each spin, with U = 3 eV on Cu: Cu, majority 1.00 × 3, 0.97 × 2 and minority 1.00 × 3, 0.97, 0.45.", "The electrons with a U may settle in several states, and this is the lowest that a search found in this cell."]}, "run_times": {"relaxation_and_ground_state": ["The learned potential PET-MAD, first guess at the structure, which DFT may not use (7 atoms): 10 s on 4 vCPUs (AMD EPYC).", "r²SCAN+U single point, 9 runs: from 6 s (7 atoms, 100 k-points, spin-polarised) to 16 s (7 atoms, 972 k-points, spin-polarised) on 4 vCPUs, summing to 82 s.", "r²SCAN+U single point, 2 runs (14 atoms, spin-polarised): 10 s (144 k-points, light settings) and 11 s (256 k-points) on 16 vCPUs (AMD EPYC).", "r²SCAN+U search for the lowest filling of the orbitals, 2 runs (spin-polarised, light settings): 5 s (14 atoms, 3×3×3 k-mesh) and 12 s (7 atoms, 32 k-points) on 4 vCPUs (AMD EPYC).", "r²SCAN+U relaxation (7 atoms, 512 k-points, spin-polarised, 6 steps): 6 s on 16 vCPUs (AMD EPYC).", "r²SCAN+U single point with band energies, 3 runs (14 atoms, 256 k-points, spin-polarised): from 11 s (bands at 20 k-points) to 13 s (bands at 62 k-points) on 16 vCPUs (AMD EPYC), summing to 36 s.", "Together these used 24 vCPU-minutes."]}}